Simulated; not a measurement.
{"formula": "Sc2ZrO", "space_group": "P6_3/mmc", "property": "magnetic moments under pressure", "method": {"name": "r²SCAN, from cells of slightly less and more volume with the shape and atoms relaxed, at 0 K", "program": "dft", "known_error": "In our tests of r²SCAN on three strongly magnetic metals, the net moment's fall with pressure was within 12% of the measured one in two of them, but three times too small in YFe₂, and in 29 crystals whose d ln m/d ln V was 1 or more, another meta-GGA found no magnetic order in half, and typically differed by a factor of two in the rest."}, "caution": "The crystal's structure or ground state is in some doubt; see the notes after the results.", "values": {"log_moment_slope_with_log_volume": 0.93, "hydrostatic_bulk_modulus_GPa": 106}, "structure": {"cell": {"a": 3.184, "c": 15.862}, "sites": [["Sc", "4f", "1/3", "2/3", 0.582], ["Zr", "2c", "1/3", "2/3", 0.25], ["O", "2a", 0, 0, 0]], "relaxed_in": "r²SCAN", "starting_structure": "a calculated one from the Alexandria database"}, "ground_state": {"method": "r²SCAN", "program": "dft", "energy_above_hull_meV_per_atom": 33, "magnetic_order": "antiferromagnetic"}, "notes_on_the_results": {"notes": ["With 2% less and more volume (steps of 0.02 in ln V), and the shape and atoms relaxed, in the same magnetic order, the pressure changes by +2.20 and −2.05 GPa, which is a bulk modulus of 106 GPa. Each 1% of volume changes a by 0.33% and c by 0.34%.", "The integral of the spin density's size, which is 0.18 μB per atom, changes by −1.72% when squeezed and by +1.99% when stretched, so d ln m/d ln V is 0.93.", "The remaining notes are on the crystal's structure and ground state.", "Only some starts reach its moments, and DFT often gives such a metal moments that the real one lacks, so this one's may not be real."]}, "run_times": {"this_property": ["r²SCAN relaxation in a fixed cell, 5 runs (8 atoms, 1,024 k-points, spin-polarised): from 24 s (1 step) to 41 s (2 steps) on 16 vCPUs (AMD EPYC), summing to 2.8 min."]}}